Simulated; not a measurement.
{"subject": "A step of wet etching: the Si–O bond of Si(OH)₃–OPO(OH)₂, attacked in water by water, helped by H₃PO₄, with 3 further water molecules", "context": "The cluster is a free molecule that stands for one site of phosphosilicate glass, with no lattice to hold it. The etchant is met in hot phosphoric acid. Clusters and etchants are crossed systematically, so this needn't be a workable etch, and one step's rate isn't a film's etch rate.", "cluster_smiles": "O=P(O)(O)[O:2][Si:1](O)(O)O", "etchant_smiles": "[OH2:3].OP(O)(O)=O", "numbered_atoms": "1 is the centre, 2 leaves it, and 3 or an atom like it attacks. Protons on N, O, S and halogens are free to move, so the names are of the starting forms.", "total_charge": 0, "method": {"search": "A learned potential (OrbMol-v2), with a correction for the solvent that we fitted to DFT, searched at random for the complexes, intermediates and saddles, with protons passing directly or by way of the other molecules. It kept only paths on which the named etchant breaks the named bond, though a water may bind the centre too, and which leave the cluster's other bonds whole. So an attack by another of the molecules, on another bond or on a capping group may be faster. Most of that search ran on a quicker network that we taught to copy the potential, which then refined the lowest. All structures are closed shells, so no path by way of radicals, or of the solid's own electrons and holes, was searched.", "structures_and_vibrations": "B3LYP-D4 in PySCF, in a C-PCM continuum of water with SMD's radii (but at least 2 Å for metals), then converged the lowest candidates, followed each saddle downhill to both its ends by relaxations in short steps, and gave the vibrations, by differences of its forces. Its basis is def2-SVP on H to F, and def2-TZVP on heavier atoms without the main groups' f functions, with diffuse functions on N, chalcogens and halogens. Every structure, vibration and energy here is from DFT or beyond. ", "energies": "Final energies are single points by PySCF, in the def2-TZVPD basis with density fitting, in SMD's continuum of water at 25 °C, with SMD18's radii for Br and I and at least 2 Å for each metal. Elements past Kr have def2's scalar-relativistic core potentials, and there is no other relativity, no spin–orbit coupling and no counterpoise correction. The second continuum is C-PCM, with 1.2 times the van der Waals radii (1.32 Å for H, and at least 2.4 Å for metals) and no surface tensions. The values in a vacuum are on the same structures. There most ions with two or more negative charges don't bind their last electrons, which only the basis holds in. CCSD(T) is a composite estimate of its basis limit in a vacuum, with ωB97M-V's solvation energy added: Hartree–Fock in quadruple zeta, MP2's correlation extrapolated from triple and quadruple zeta (both by PySCF), and Psi4's DLPNO-CCSD(T) less its local MP2 in triple zeta, with its normal cut-offs, but for a tight one on pairs and looser ones on triples. The bases are jun-cc-pV(n+d)Z for H, B to F and Al to Cl, cc-pwCVnZ for the d block, and aug-cc-pwCVnZ less its highest diffuse shell for the heavier p block, with core potentials from Cu on. The d block's outer cores and the heavier p block's d shells are correlated, and other cores are frozen. On 14 small reactions of ours, the local approximation was 0.014 eV (0.6% of their mean size) from canonical CCSD(T) on average, and at most 0.04 eV (3%), and bound every complex a little too weakly.", "charges_and_bond_orders": "Charges, Wiberg's bond orders (both in intrinsic atomic orbitals) and frontier levels are ωB97M-V's in SMD. Atoms are numbered by their lines in that point's own structure, and angles are in degrees.", "free_energies": "A free energy adds to each method's energy the zero-point and thermal terms of a rigid rotor and harmonic oscillator, with Grimme's free-rotor entropy for soft modes, at 1 mol/L. Each state is the lowest arrangement that was found for it, with no symmetry number or entropy of conformers, so values are for one bond. Changes of conformer and of hydrogen bonds, the moves of protons away from an intermediate's centre or within the reactants' and products' complexes, and a metal's uptake of water are all taken to be fast.", "barriers_and_rates": "The barrier is the largest rise in free energy along the path, from the separate reactants, their complex, or any intermediate that is reached before that rise's top. B3LYP-D4, with estimated thermal terms, judges which minima off the path are so reached. But where such a minimum seemed deep enough to raise the barrier, and its way in lay within about 30 kJ/mol of that top, ωB97M-V at 25 °C settles it for all methods. Every method's barrier is along the path that is lowest by ωB97M-V, which needn't be its own lowest. Rates are Eyring's, with no tunnelling or recrossing. The continuum is that of pure water at 25 °C at every temperature, which is a rough stand-in for a hot or concentrated bath, and its own entropy is counted in the energy. Bringing molecules together costs a gas's entropy here, so a barrier from the separate reactants probably grows too fast with temperature, by roughly 15 kJ/mol in 100 K, and these rates give no reliable activation energy."}, "known_errors": "These calculations missed their check against measurements, in every method. On 31 measured rates of molecules in water, ωB97M-V's barriers are 13 kJ/mol (17%) off on average, which is over a hundredfold in rate. It orders 49 of 53 clearly different pairs of molecules' rates rightly, but its differences are about as far off as the measured ones are large. Against 19 etch rates of Si, Ge and their compounds, each taken as one site's barrier, it's 27 kJ/mol (30%) off, and orders only 16 of 21 clear pairs rightly, so it doesn't predict selectivities. Its 22 activation energies are 30 kJ/mol (51%) too low on average. No molecule tested an oxidation, fluoride's attack on Si, or any bond of Si or Ge but Si–O, and nothing tested HfO₂, ZrO₂, a low-k film or any III–V compound but AlN. For Si–O bonds, ωB97M-V's barriers are 13 kJ/mol (19%) too high on average for four methylsiloxanes with H₃O⁺ and OH⁻, but 30 (30%) too low against six etch rates of silica. Water's own path also runs in such a bath, so a barrier above water's doesn't mean that this etchant slows the step. In our own tests, three new searches in place of the one, with an earlier and less thorough way of following them up, moved 102 barriers by 4 kJ/mol (6%) on average, 13 of them by over 10, and by at most 26. Converging and vibrating the structures again in a triple-zeta basis on every atom moved 21 smaller cases' barriers by 1.2 kJ/mol (1.4%) on average, and by at most 4. The forces leave out the grid's response. Adding it, on a finer grid, moved 34 structures' free energies by 0.3 kJ/mol on average (0.4% of a typical barrier), and by at most 3.", "separate_reactants": {"about": "The zero of every level is the cluster alone at 1 mol/L, and the etchant together with its waters at 1 mol/L, each in the continuum.", "cluster": {"centre": "Si6", "centre's_charge": 1.98, "centre's_neighbours": [{"atoms": "Si6–O5", "group": "O(P), which leaves", "length_ang": 1.662, "bond_order": 0.63, "charge": -0.98, "hydrogen_bonds_accepted": 0}, {"atoms": "Si6–O7", "group": "OH", "length_ang": 1.619, "bond_order": 0.78, "charge": -0.9, "hydrogen_bonds_accepted": 0, "angle_from_the_leaving_atom": 111}, {"atoms": "Si6–O8", "group": "OH", "length_ang": 1.632, "bond_order": 0.75, "charge": -0.9, "hydrogen_bonds_accepted": 1, "angle_from_the_leaving_atom": 101}, {"atoms": "Si6–O9", "group": "OH", "length_ang": 1.617, "bond_order": 0.79, "charge": -0.9, "hydrogen_bonds_accepted": 0, "angle_from_the_leaving_atom": 110}], "highest_filled_eV": -11.441, "lowest_empty_eV": 0.511}, "etchant_with_its_waters": {"molecules": "H₃PO₄ + 4 H₂O", "highest_filled_eV": -11.133}}, "mechanism": "associative: the centre takes a new group, and the bond breaks afterwards", "lowest_path_found": [{"point": "the reactants' complex", "molecules": "SiH₅PO₇ + H₃PO₄ + 4 H₂O", "free_energy_at_25_C_kJ_per_mol": {"ωB97M-V": -14.5, "PBE0-D3(BJ)": -28.4, "r²SCAN-D4": -29.2, "LC-ωPBE-D3(BJ)": -17.8, "ωB97M-V in C-PCM": -19.6}, "energy_without_thermal_terms_by_ωB97M-V_kJ_per_mol": -83.3, "centre": "Si6", "centre's_charge": 1.96, "centre's_neighbours": [{"atoms": "Si6–O5", "group": "O(P), which leaves", "length_ang": 1.65, "bond_order": 0.65, "charge": -0.98, "hydrogen_bonds_accepted": 0}, {"atoms": "Si6–O7", "group": "OH", "length_ang": 1.634, "bond_order": 0.74, "charge": -0.88, "hydrogen_bonds_accepted": 1, "angle_from_the_leaving_atom": 102}, {"atoms": "Si6–O8", "group": "OH", "length_ang": 1.632, "bond_order": 0.75, "charge": -0.89, "hydrogen_bonds_accepted": 1, "angle_from_the_leaving_atom": 106}, {"atoms": "Si6–O9", "group": "OH", "length_ang": 1.61, "bond_order": 0.82, "charge": -0.93, "hydrogen_bonds_accepted": 0, "angle_from_the_leaving_atom": 113}]}, {"point": "saddle 1", "what": "Between the two ends of its descents, Si6–O17 forms.", "unstable_mode_per_cm": "109i", "that_mode_mostly_changes": ["Si6–O17"], "free_energy_at_25_C_kJ_per_mol": {"ωB97M-V": 31.7, "PBE0-D3(BJ)": 28.7, "r²SCAN-D4": 25.6, "LC-ωPBE-D3(BJ)": 34.1, "ωB97M-V in C-PCM": 24.7}, "energy_without_thermal_terms_by_ωB97M-V_kJ_per_mol": -44.3, "centre": "Si6", "centre's_charge": 1.91, "centre's_neighbours": [{"atoms": "Si6–O5", "group": "O(P), which leaves", "length_ang": 1.678, "bond_order": 0.61, "charge": -0.97, "hydrogen_bonds_accepted": 0}, {"atoms": "Si6–O7", "group": "OH", "length_ang": 1.637, "bond_order": 0.78, "charge": -0.9, "hydrogen_bonds_accepted": 0, "angle_from_the_leaving_atom": 119}, {"atoms": "Si6–O8", "group": "OH", "length_ang": 1.685, "bond_order": 0.65, "charge": -0.89, "hydrogen_bonds_accepted": 1, "angle_from_the_leaving_atom": 95}, {"atoms": "Si6–O9", "group": "OH", "length_ang": 1.64, "bond_order": 0.75, "charge": -0.9, "hydrogen_bonds_accepted": 1, "angle_from_the_leaving_atom": 114}, {"atoms": "Si6–O17", "group": "OH₂", "length_ang": 2.255, "bond_order": 0.24, "charge": -0.75, "hydrogen_bonds_accepted": 0, "angle_from_the_leaving_atom": 80}]}, {"point": "intermediate 1", "what": "an adduct", "molecules": "SiH₇PO₈ + H₃PO₄ + 3 H₂O", "free_energy_at_25_C_kJ_per_mol": {"ωB97M-V": 20.1, "PBE0-D3(BJ)": 14.5, "r²SCAN-D4": 10.9, "LC-ωPBE-D3(BJ)": 16.6, "ωB97M-V in C-PCM": 18.2}, "energy_without_thermal_terms_by_ωB97M-V_kJ_per_mol": -52.4, "centre": "Si6", "centre's_charge": 1.89, "centre's_neighbours": [{"atoms": "Si6–O5", "group": "O(P), which leaves", "length_ang": 1.697, "bond_order": 0.59, "charge": -0.98, "hydrogen_bonds_accepted": 0}, {"atoms": "Si6–O7", "group": "OH", "length_ang": 1.653, "bond_order": 0.75, "charge": -0.9, "hydrogen_bonds_accepted": 0, "angle_from_the_leaving_atom": 119}, {"atoms": "Si6–O8", "group": "OH", "length_ang": 1.737, "bond_order": 0.59, "charge": -0.88, "hydrogen_bonds_accepted": 1, "angle_from_the_leaving_atom": 94}, {"atoms": "Si6–O9", "group": "OH", "length_ang": 1.67, "bond_order": 0.7, "charge": -0.89, "hydrogen_bonds_accepted": 1, "angle_from_the_leaving_atom": 112}, {"atoms": "Si6–O17", "group": "OH₂", "length_ang": 1.907, "bond_order": 0.4, "charge": -0.71, "hydrogen_bonds_accepted": 0, "angle_from_the_leaving_atom": 85}], "imaginary_modes_counted_as_real_per_cm": ["42i"]}, {"point": "saddle 2", "what": "Between the two ends of its descents, H25 moves from O8 to O10.", "unstable_mode_per_cm": "436i", "that_mode_mostly_changes": ["O8–H25", "O10–H25"], "free_energy_at_25_C_kJ_per_mol": {"ωB97M-V": 27.5, "PBE0-D3(BJ)": 18.5, "r²SCAN-D4": 12.9, "LC-ωPBE-D3(BJ)": 21.8, "ωB97M-V in C-PCM": 34.2}, "energy_without_thermal_terms_by_ωB97M-V_kJ_per_mol": -48.3, "note": "By ωB97M-V, with the thermal terms, it lies under a neighbouring minimum, and so is no barrier from that side.", "centre": "Si6", "centre's_charge": 1.89, "centre's_neighbours": [{"atoms": "Si6–O5", "group": "O(P), which leaves", "length_ang": 1.836, "bond_order": 0.47, "charge": -0.97, "hydrogen_bonds_accepted": 0}, {"atoms": "Si6–O7", "group": "OH", "length_ang": 1.695, "bond_order": 0.64, "charge": -0.85, "hydrogen_bonds_accepted": 2, "angle_from_the_leaving_atom": 88}, {"atoms": "Si6–O8", "group": "OH", "length_ang": 1.785, "bond_order": 0.51, "charge": -0.8, "hydrogen_bonds_accepted": 1, "angle_from_the_leaving_atom": 178}, {"atoms": "Si6–O9", "group": "OH", "length_ang": 1.657, "bond_order": 0.74, "charge": -0.91, "hydrogen_bonds_accepted": 0, "angle_from_the_leaving_atom": 91}, {"atoms": "Si6–O17", "group": "OH", "length_ang": 1.669, "bond_order": 0.7, "charge": -0.88, "hydrogen_bonds_accepted": 1, "angle_from_the_leaving_atom": 90}], "other_changing_bonds": [{"atoms": "O8–H25", "length_ang": 1.262, "bond_order": 0.37}, {"atoms": "O10–H25", "length_ang": 1.161, "bond_order": 0.47}]}, {"point": "intermediate 2", "what": "an adduct", "molecules": "SiH₆PO₈⁻ + H₃PO₄ + H₃O⁺ + 2 H₂O", "free_energy_at_25_C_kJ_per_mol": {"ωB97M-V": 32.5, "PBE0-D3(BJ)": 21.5, "r²SCAN-D4": 17.3, "LC-ωPBE-D3(BJ)": 26.4, "ωB97M-V in C-PCM": 33.9}, "energy_without_thermal_terms_by_ωB97M-V_kJ_per_mol": -51.0, "centre": "Si6", "centre's_charge": 1.88, "centre's_neighbours": [{"atoms": "Si6–O5", "group": "O(P), which leaves", "length_ang": 1.815, "bond_order": 0.48, "charge": -0.98, "hydrogen_bonds_accepted": 0}, {"atoms": "Si6–O7", "group": "OH", "length_ang": 1.704, "bond_order": 0.63, "charge": -0.84, "hydrogen_bonds_accepted": 2, "angle_from_the_leaving_atom": 87}, {"atoms": "Si6–O8", "group": "OH", "length_ang": 1.739, "bond_order": 0.59, "charge": -0.9, "hydrogen_bonds_accepted": 1, "angle_from_the_leaving_atom": 177}, {"atoms": "Si6–O9", "group": "OH", "length_ang": 1.678, "bond_order": 0.7, "charge": -0.87, "hydrogen_bonds_accepted": 1, "angle_from_the_leaving_atom": 88}, {"atoms": "Si6–O17", "group": "OH", "length_ang": 1.691, "bond_order": 0.66, "charge": -0.86, "hydrogen_bonds_accepted": 1, "angle_from_the_leaving_atom": 88}]}, {"point": "saddle 3", "what": "Between the two ends of its descents, Si6–O5 breaks.", "unstable_mode_per_cm": "146i", "that_mode_mostly_changes": ["O5–Si6"], "free_energy_at_25_C_kJ_per_mol": {"ωB97M-V": 32.9, "PBE0-D3(BJ)": 25.6, "r²SCAN-D4": 21.5, "LC-ωPBE-D3(BJ)": 31.3, "ωB97M-V in C-PCM": 39.1}, "energy_without_thermal_terms_by_ωB97M-V_kJ_per_mol": -47.6, "centre": "Si6", "centre's_charge": 1.91, "centre's_neighbours": [{"atoms": "Si6–O5", "group": "O(P), which leaves", "length_ang": 2.209, "bond_order": 0.25, "charge": -1.02, "hydrogen_bonds_accepted": 0}, {"atoms": "Si6–O7", "group": "OH", "length_ang": 1.676, "bond_order": 0.66, "charge": -0.85, "hydrogen_bonds_accepted": 2, "angle_from_the_leaving_atom": 83}, {"atoms": "Si6–O8", "group": "OH", "length_ang": 1.682, "bond_order": 0.66, "charge": -0.89, "hydrogen_bonds_accepted": 1, "angle_from_the_leaving_atom": 179}, {"atoms": "Si6–O9", "group": "OH", "length_ang": 1.64, "bond_order": 0.77, "charge": -0.9, "hydrogen_bonds_accepted": 0, "angle_from_the_leaving_atom": 82}, {"atoms": "Si6–O17", "group": "OH", "length_ang": 1.663, "bond_order": 0.69, "charge": -0.86, "hydrogen_bonds_accepted": 1, "angle_from_the_leaving_atom": 81}]}, {"point": "the products' complex", "molecules": "2 H₃PO₄ + SiH₄O₄ + 3 H₂O", "free_energy_at_25_C_kJ_per_mol": {"ωB97M-V": -5.7, "PBE0-D3(BJ)": -19.7, "r²SCAN-D4": -20.8, "LC-ωPBE-D3(BJ)": -8.1, "ωB97M-V in C-PCM": -3.1}, "energy_without_thermal_terms_by_ωB97M-V_kJ_per_mol": -76.7, "centre": "Si6", "centre's_charge": 1.97, "centre's_neighbours": [{"atoms": "Si6–O5", "group": "O(P), which leaves", "length_ang": 4.843, "bond_order": 0, "charge": -1.0, "hydrogen_bonds_accepted": 2}, {"atoms": "Si6–O7", "group": "OH", "length_ang": 1.622, "bond_order": 0.78, "charge": -0.92, "hydrogen_bonds_accepted": 0}, {"atoms": "Si6–O8", "group": "OH", "length_ang": 1.629, "bond_order": 0.77, "charge": -0.91, "hydrogen_bonds_accepted": 0}, {"atoms": "Si6–O9", "group": "OH", "length_ang": 1.656, "bond_order": 0.69, "charge": -0.87, "hydrogen_bonds_accepted": 1}, {"atoms": "Si6–O16", "group": "OH", "length_ang": 1.629, "bond_order": 0.74, "charge": -0.9, "hydrogen_bonds_accepted": 1}]}], "barrier": {"at_25_C_kJ_per_mol": {"ωB97M-V": 47.4, "PBE0-D3(BJ)": 57.1, "r²SCAN-D4": 54.8, "LC-ωPBE-D3(BJ)": 51.9, "ωB97M-V in C-PCM": 58.7}, "range_over_the_methods_kJ_per_mol": 11.3, "that_range_as_percent_of_ωB97M-V's_barrier": 24, "by_ωB97M-V_it_runs": "from the reactants' complex to saddle 3", "its_parts_by_ωB97M-V_kJ_per_mol": {"energy_in_a_vacuum": 39.8, "the_continuum": -4.0, "zero_point_energy": 6.8, "thermal_enthalpy": -3.8, "minus_T_times_entropy": 8.7}, "the_same_rise_by_the_structures'_B3LYP-D4_kJ_per_mol": 64.8}, "rates": [{"celsius": 25, "barrier_by_ωB97M-V_kJ_per_mol": 47.4, "log10_of_the_rate_per_second_with_1_mol_per_L_of_etchant": {"ωB97M-V": 4.5, "PBE0-D3(BJ)": 2.8, "r²SCAN-D4": 3.2, "LC-ωPBE-D3(BJ)": 3.7, "ωB97M-V in C-PCM": 2.5}, "log10_of_the_dilute_rate_constant_from_the_separate_reactants_by_ωB97M-V_L_per_mol_s": 7.0}, {"celsius": 80, "barrier_by_ωB97M-V_kJ_per_mol": 48.9, "log10_of_the_rate_per_second_with_1_mol_per_L_of_etchant": {"ωB97M-V": 5.6, "PBE0-D3(BJ)": 4.3, "r²SCAN-D4": 4.7, "LC-ωPBE-D3(BJ)": 5.1, "ωB97M-V in C-PCM": 4.0}}, {"celsius": 160, "barrier_by_ωB97M-V_kJ_per_mol": 66.2, "log10_of_the_rate_per_second_with_1_mol_per_L_of_etchant": {"ωB97M-V": 5.0, "PBE0-D3(BJ)": 5.7, "r²SCAN-D4": 6.1, "LC-ωPBE-D3(BJ)": 5.1, "ωB97M-V in C-PCM": 4.2}}], "another_path": {"mechanism": "associative: the centre takes a new group, and the bond breaks afterwards", "points": ["the reactants' complex", "saddle 1", "intermediate 1", {"point": "saddle 4", "what": "Between the two ends of its descents, Si6–O5 breaks and H32 moves from O17 to O16.", "unstable_mode_per_cm": "163i", "that_mode_mostly_changes": ["O5–Si6"], "free_energy_at_25_C_kJ_per_mol": {"ωB97M-V": 54.0, "PBE0-D3(BJ)": 50.3, "r²SCAN-D4": 47.8, "LC-ωPBE-D3(BJ)": 52.1, "ωB97M-V in C-PCM": 65.1}, "energy_without_thermal_terms_by_ωB97M-V_kJ_per_mol": -8.4, "centre": "Si6", "centre's_charge": 1.92, "centre's_neighbours": [{"atoms": "Si6–O5", "group": "O(P), which leaves", "length_ang": 2.292, "bond_order": 0.22, "charge": -0.99, "hydrogen_bonds_accepted": 1}, {"atoms": "Si6–O7", "group": "OH", "length_ang": 1.631, "bond_order": 0.78, "charge": -0.9, "hydrogen_bonds_accepted": 0, "angle_from_the_leaving_atom": 81}, {"atoms": "Si6–O8", "group": "OH", "length_ang": 1.648, "bond_order": 0.72, "charge": -0.87, "hydrogen_bonds_accepted": 1, "angle_from_the_leaving_atom": 83}, {"atoms": "Si6–O9", "group": "OH", "length_ang": 1.632, "bond_order": 0.75, "charge": -0.89, "hydrogen_bonds_accepted": 1, "angle_from_the_leaving_atom": 84}, {"atoms": "Si6–O17", "group": "OH₂", "length_ang": 1.733, "bond_order": 0.54, "charge": -0.73, "hydrogen_bonds_accepted": 0, "angle_from_the_leaving_atom": 175}], "other_changing_bonds": [{"atoms": "O16–H32", "length_ang": 1.5, "bond_order": 0.2}, {"atoms": "O17–H32", "length_ang": 1.033, "bond_order": 0.62}], "other_imaginary_modes_counted_as_real_per_cm": ["9i"]}, "the products' complex"], "barrier_at_25_C_kJ_per_mol": {"ωB97M-V": 68.5, "PBE0-D3(BJ)": 78.7, "r²SCAN-D4": 77.0, "LC-ωPBE-D3(BJ)": 69.9, "ωB97M-V in C-PCM": 84.7}}, "net_reaction": {"about": "That bond's reaction with the neutral reagent, between separate molecules in the continuum with no explicit water, each at 1 mol/L but for water, which is pure. Against eight measured equilibria, ωB97M-V's net reactions are 28 kJ/mol (109%) too favourable for the four in which HF replaces a borate's OH, and 6 (47%) off on average for the rest.", "smiles": "O + O=P(O)(O)O[Si](O)(O)O >> O=P(O)(O)O + O[Si](O)(O)O", "free_energy_at_25_C_kJ_per_mol": {"ωB97M-V": -7.4, "PBE0-D3(BJ)": -7.0, "r²SCAN-D4": -8.4, "LC-ωPBE-D3(BJ)": -5.6, "CCSD(T)": -5.8, "ωB97M-V in C-PCM": -5.6}, "energy_without_thermal_terms_by_ωB97M-V_kJ_per_mol": 11.2}, "other_saddles_or_held_points": {"about": "These are the structures' own B3LYP-D4 energies, with no thermal terms, above the reactants' complex. None is on the paths above.", "list": [{"between": ["intermediate 1", "an adduct"], "is_a_saddle": true, "energy_kJ_per_mol": 59.0, "changing_bonds_ang": ["O–H 1.24", "O–H 1.18"]}, {"between": ["the reactants' complex", "intermediate 2"], "is_a_saddle": true, "energy_kJ_per_mol": 87.2, "changing_bonds_ang": ["Si–O 1.85", "O–H 1.14", "O–H 1.30"]}]}, "starts_in_the_search": 10316, "series": ["Si(OH)₃ bound to a glass's dopant through O, in which what changes is the group that leaves", "Si(OH)₃–OPO(OH)₂ with each etchant"], "structures_ang": {"the separate cluster": ["O -0.582 2.115 -0.240", "P 0.172 1.199 -1.285", "O 1.062 1.993 -2.139", "O -0.923 0.339 -2.044", "O 0.894 0.078 -0.455", "Si 0.481 -0.945 0.788", "O 0.092 -2.417 0.239", "O -0.746 -0.121 1.479", "O 1.769 -1.212 1.728", "H -0.997 1.615 0.496", "H -1.496 0.835 -2.657", "H -0.673 -2.530 -0.346", "H -1.244 -0.471 2.234", "H 2.190 -0.479 2.203"], "the reactants' complex": ["O -0.379 2.441 0.998", "P -0.958 2.173 -0.422", "O -2.411 1.841 -0.440", "O -0.660 3.446 -1.266", "O -0.128 0.990 -1.044", "Si 1.296 0.160 -1.127", "O 1.887 0.647 -2.570", "O 0.885 -1.419 -1.140", "O 2.324 0.555 0.048", "O 2.053 -0.615 2.421", "O -1.744 -1.865 -1.259", "P -2.495 -1.694 0.111", "O -3.426 -0.451 -0.010", "O -3.493 -2.913 0.219", "O -1.588 -1.700 1.291", "O -0.483 0.474 2.573", "O 0.916 -2.720 1.151", "O 1.482 3.453 -2.673", "H -0.441 1.636 1.666", "H 0.221 3.477 -1.795", "H 2.727 0.288 -2.895", "H 1.038 -1.978 -0.321", "H 2.269 0.155 0.960", "H 2.782 -0.714 3.052", "H 1.791 -1.522 2.131", "H -0.753 -1.712 -1.253", "H -2.984 0.462 -0.183", "H -4.156 -2.992 -0.491", "H 0.442 0.150 2.663", "H -0.951 -0.265 2.116", "H 0.998 -3.684 1.210", "H -0.041 -2.504 1.286", "H 2.232 3.885 -2.234", "H 1.747 2.513 -2.773"], "saddle 1": ["O -2.583 1.723 1.243", "P -1.129 1.969 1.072", "O -0.823 2.484 -0.372", "O -0.618 3.031 2.116", "O -0.264 0.681 1.287", "Si 1.270 0.269 1.827", "O 1.413 -0.531 3.248", "O 1.664 1.817 2.362", "O 2.377 0.111 0.627", "O 2.151 -2.060 -0.987", "O -2.108 -0.295 -1.764", "P -2.816 -1.219 -0.716", "O -3.750 -0.281 0.112", "O -3.925 -2.063 -1.478", "O -1.875 -2.071 0.054", "O 0.362 -0.598 -2.497", "O 0.529 -1.759 1.178", "O 1.418 1.700 -1.442", "H 0.072 2.246 -0.784", "H 0.332 2.839 2.370", "H 1.214 -1.479 3.202", "H 2.462 1.944 2.893", "H 2.413 -0.702 0.065", "H 1.570 -1.676 -1.684", "H 2.850 -2.560 -1.434", "H -1.143 -0.482 -2.021", "H -3.297 0.516 0.555", "H -3.586 -2.846 -1.944", "H 0.771 0.275 -2.272", "H 0.400 -0.666 -3.465", "H 1.089 -2.164 0.482", "H -0.388 -1.777 0.795", "H 1.984 2.355 -1.880", "H 1.966 1.268 -0.746"], "intermediate 1": ["O -1.366 2.739 0.933", "P 0.070 2.470 0.654", "O 0.397 2.813 -0.840", "O 1.035 3.300 1.577", "O 0.446 0.972 0.867", "Si 1.690 0.006 1.497", "O 1.414 -0.885 2.861", "O 2.412 1.305 2.395", "O 2.974 -0.151 0.441", "O -3.867 -3.556 -1.364", "O -1.887 0.009 -1.303", "P -2.551 -0.527 0.017", "O -3.014 0.739 0.810", "O -3.934 -1.158 -0.358", "O -1.669 -1.471 0.766", "O 0.492 -0.798 -2.072", "O 0.891 -1.408 0.498", "O 2.243 1.277 -1.880", "H 1.166 2.303 -1.254", "H 1.699 2.669 2.028", "H 1.055 -1.777 2.751", "H 2.441 1.182 3.355", "H 3.761 0.337 0.729", "H -3.506 -3.559 -2.265", "H -3.270 -4.130 -0.857", "H -0.983 -0.343 -1.576", "H -2.362 1.517 0.858", "H -3.890 -2.092 -0.751", "H 1.108 -0.048 -2.251", "H 0.552 -1.404 -2.827", "H -0.111 -1.477 0.662", "H 0.930 -1.281 -0.489", "H 2.933 1.622 -2.467", "H 2.700 0.806 -1.147"], "saddle 2": ["O 2.130 1.514 -1.115", "P 0.850 2.270 -0.950", "O 0.633 2.816 0.521", "O 0.960 3.564 -1.850", "O -0.398 1.477 -1.339", "Si -1.818 0.580 -0.595", "O -1.075 0.763 0.917", "O -3.180 -0.261 0.195", "O -2.872 1.705 -1.203", "O -2.834 -2.310 1.437", "O 1.208 -0.424 1.630", "P 1.953 -1.494 0.743", "O 3.451 -1.332 1.178", "O 1.487 -2.892 0.913", "O 1.800 -1.051 -0.758", "O 4.165 1.130 0.717", "O -1.416 -0.779 -1.476", "O -1.048 -3.209 -0.139", "H 0.013 2.224 1.015", "H 0.184 4.152 -1.834", "H -1.650 0.600 1.681", "H -4.002 -0.300 -0.317", "H -2.464 2.393 -1.748", "H -3.631 -2.867 1.423", "H -3.042 -1.331 0.849", "H 0.329 -0.073 1.315", "H 3.813 -0.389 1.032", "H -0.144 -3.165 0.257", "H 5.017 1.229 0.264", "H 3.483 1.392 0.054", "H 1.956 -0.069 -0.939", "H -0.639 -0.665 -2.043", "H -1.109 -2.409 -0.709", "H -2.110 -2.787 0.875"], "intermediate 2": ["O 2.764 1.375 -0.885", "P 1.407 2.009 -0.867", "O 1.077 2.691 0.534", "O 1.369 3.182 -1.901", "O 0.275 1.017 -1.162", "Si -1.233 0.341 -0.411", "O -0.473 0.537 1.101", "O -2.617 -0.350 0.383", "O -2.079 1.608 -1.114", "O -2.146 -2.465 1.989", "O 1.813 -0.582 1.792", "P 2.494 -1.692 0.918", "O 3.889 -1.919 1.628", "O 1.793 -3.004 0.884", "O 2.724 -1.127 -0.513", "O -1.090 3.834 -2.322", "O -0.955 -1.073 -1.296", "O -0.626 -3.244 0.105", "H 0.542 2.082 1.096", "H 0.422 3.528 -2.082", "H -1.052 0.368 1.861", "H -3.325 -0.648 -0.206", "H -3.021 1.635 -0.891", "H -2.952 -2.983 2.134", "H -2.426 -1.656 1.480", "H 0.934 -0.200 1.484", "H 4.474 -1.142 1.674", "H 0.347 -3.173 0.423", "H -1.379 4.606 -1.811", "H -1.520 3.053 -1.886", "H 2.778 -0.101 -0.641", "H -0.203 -1.006 -1.906", "H -0.773 -2.447 -0.509", "H -1.234 -3.050 0.919"], "saddle 3": ["O 2.206 1.531 -1.107", "P 0.913 2.301 -1.036", "O 0.647 2.867 0.430", "O 1.155 3.611 -1.908", "O -0.315 1.551 -1.490", "Si -2.015 0.511 -0.535", "O -1.181 0.886 0.870", "O -3.302 -0.275 0.210", "O -2.863 1.658 -1.346", "O -2.787 -2.530 1.653", "O 1.105 -0.346 1.565", "P 1.842 -1.434 0.696", "O 3.318 -1.360 1.207", "O 1.296 -2.815 0.835", "O 1.778 -0.984 -0.802", "O 4.169 1.052 0.760", "O -1.361 -0.777 -1.359", "O -1.066 -3.087 -0.131", "H -0.035 2.313 0.879", "H 0.394 4.215 -1.957", "H -1.716 0.817 1.679", "H -4.121 -0.358 -0.299", "H -2.312 2.251 -1.879", "H -3.557 -3.119 1.687", "H -3.098 -1.702 1.205", "H 0.233 0.017 1.250", "H 3.737 -0.437 1.069", "H -0.124 -3.037 0.274", "H 5.031 1.100 0.317", "H 3.510 1.356 0.089", "H 1.973 0.005 -0.971", "H -0.531 -0.563 -1.817", "H -1.173 -2.243 -0.678", "H -1.752 -2.975 0.637"], "the products' complex": ["O -1.413 -0.806 -1.715", "P -1.131 -2.160 -0.996", "O -2.164 -3.245 -1.489", "O 0.249 -2.655 -1.544", "O -1.225 -2.083 0.492", "Si 1.995 0.685 -1.838", "O 0.697 0.661 -2.811", "O 3.312 1.182 -2.657", "O 2.159 -0.866 -1.280", "O -2.656 0.945 -0.461", "O -0.340 1.626 0.933", "P 0.009 0.846 2.269", "O -1.355 0.794 3.032", "O 0.440 -0.609 1.866", "O 1.077 1.489 3.072", "O 1.770 1.736 -0.615", "O -3.139 -0.627 1.778", "O 3.289 1.975 1.487", "H -2.240 -3.358 -2.454", "H 1.013 -2.009 -1.438", "H -0.099 0.166 -2.514", "H 3.643 0.648 -3.396", "H 2.759 -1.060 -0.542", "H -3.128 0.474 0.261", "H -1.988 -0.076 -1.186", "H -1.900 1.364 0.007", "H -2.095 0.249 2.596", "H -0.210 -1.158 1.323", "H 0.428 1.700 0.284", "H 2.447 1.852 0.129", "H -2.577 -1.316 1.350", "H -3.835 -1.091 2.269", "H 3.638 2.868 1.633", "H 2.571 1.858 2.155"], "saddle 4": ["O 2.288 2.797 2.350", "P 1.243 1.760 2.176", "O -0.227 2.357 2.496", "O 1.460 0.593 3.238", "O 1.061 1.120 0.807", "Si 0.374 -0.963 0.139", "O 1.896 -1.006 -0.445", "O 0.142 -1.188 1.755", "O -0.796 -0.140 -0.646", "O -1.904 2.056 0.372", "O 0.775 3.568 -3.506", "P 0.335 2.763 -2.352", "O -0.160 1.331 -2.815", "O -0.866 3.454 -1.599", "O 1.496 2.547 -1.315", "O 1.529 -4.502 -0.450", "O -0.053 -2.525 -0.478", "O -2.412 -3.210 -1.088", "H -0.282 2.936 3.275", "H 0.979 -0.220 2.938", "H 2.451 -0.251 -0.197", "H -0.159 -2.064 2.045", "H -1.228 0.639 -0.199", "H -2.858 2.111 0.537", "H -1.448 2.253 1.223", "H 1.296 2.007 -0.477", "H -0.411 0.711 -2.075", "H -1.281 2.944 -0.834", "H 1.080 -5.326 -0.200", "H 1.914 -4.678 -1.325", "H -1.024 -2.787 -0.717", "H 0.585 -3.338 -0.478", "H -2.765 -2.659 -1.806", "H -3.031 -3.088 -0.349"]}, "run_times": ["search by a learned potential (OrbMol-v2) plus a model of solvation (34 atoms): 971 s on 32 vCPUs (AMD EPYC).", "convergence of saddles, with the descents to their ends, by B3LYP-D4 in C-PCM water, in PySCF, 7 runs (34 atoms): 673 to 1,786 s each on 16 vCPUs (AMD EPYC, Intel Xeon).", "relaxation of the lowest candidates by B3LYP-D4 in C-PCM water, in PySCF, 6 runs (34 atoms): 280 to 1,021 s each on 16 vCPUs (AMD EPYC, Intel Xeon).", "vibrations by B3LYP-D4 in C-PCM water, in PySCF, 20 runs (34 atoms): 726 to 1,223 s each on 32 vCPUs (AMD EPYC, Intel Xeon).", "def2-TZVPD single points in PySCF, in four functionals in SMD water, and in ωB97M-V also in C-PCM and a vacuum, 11 runs (34 atoms): 646 to 1,317 s each on 16 vCPUs (AMD EPYC, Intel Xeon).", "search by a learned potential (OrbMol-v2) plus a model of solvation, 3 runs (14 to 20 atoms): 189 to 636 s each on 16 vCPUs (AMD EPYC, Intel Xeon).", "relaxation of the lowest candidates by B3LYP-D4 in C-PCM water, in PySCF, 3 runs (14 to 20 atoms): 146 to 182 s each on 8 vCPUs (AMD EPYC, Intel Xeon).", "vibrations by B3LYP-D4 in C-PCM water, in PySCF, 3 runs (14 to 20 atoms): 196 to 352 s each on 16 vCPUs (AMD EPYC, Intel Xeon).", "def2-TZVPD single points in PySCF, in four functionals in SMD water, and in ωB97M-V also in C-PCM and a vacuum, 6 runs (3 to 20 atoms): 18 to 464 s each on 4 vCPUs (AMD EPYC, Intel Xeon).", "search by a learned potential (OrbMol-v2) plus a model of solvation, 3 runs (3 to 9 atoms): 10 to 208 s each on 4 vCPUs (AMD EPYC).", "relaxation of the lowest candidates by B3LYP-D4 in C-PCM water, in PySCF, 3 runs (3 to 9 atoms): 17 to 66 s each on 4 vCPUs (AMD EPYC).", "vibrations by B3LYP-D4 in C-PCM water, in PySCF, 3 runs (3 to 9 atoms): 7 to 79 s each on 4 vCPUs (AMD EPYC)."]}